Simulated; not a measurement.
{"material": "amorphous HfO₂ on Ga₂AsSb", "family": "amorphous insulators on silicon, germanium and other cubic channels", "design": {"channel": "Ga2AsSb", "host": "Hf", "guest": null, "share": 0.3, "nitrogen": 0}, "what": "band alignment of amorphous HfO₂ and Ga₂AsSb(001), as the mean of 10 stacks", "method": "A stack is periodic, with two abrupt interfaces on Ga₂AsSb(001), and has no native oxide, interlayer, hydrogen or fixed charge. Both of the channel's faces end in Ga. The insulator has just enough extra anions to take the electrons of the faces' cut bonds. The channel is an unstrained, ordered cell of eight atoms, and not a random alloy. The insulator was melted and quenched between the faces by the learned potential PET-MAD, with every mass set to 25 u, under restraints that keep the channel whole, its back bonds free of anions, the anions apart and the film unpolarised. Then r²SCAN relaxed it for up to about eight steps at one k-point, with the channel's inner planes held, and lined up the two sides by the potentials at their atoms. The insulator's edges are medians over 6 cells of the glass alone, which PET-MAD quenched and r²SCAN relaxed. They are from PBE0 with 1/ε∞ of exact exchange, in one snapshot of PET-MAD's zero-point and 300 K vibrations. The channel's edges are HSE06's at r²SCAN's lattice, with the valence edge raised as spin–orbit coupling raises r²SCAN's. The code is our DFT code, but for the channel's lattice and spin–orbit shift and the glass's ε∞, which are VASP's. The optical permittivity is from r²SCAN in VASP.", "check_against_measurements": {"summary": "This method failed its check, against internal photoemission from one group on 12 channels and photoemission from seven groups on silicon. Between channels, a change in the insulator's conduction edge over the channel's valence edge was 0.68 eV off (root mean square), where 0.5 was allowed and predicting no change gives 0.70. A change of insulator was 0.69 eV off for electrons, against 0.64, and 0.87 for holes, against 0.92. Without silica, both were about twice as far off as predicting no change. Against internal photoemission, the conduction edges of insulators other than silica lay 0.5 eV too low on silicon, on average, and 0.5 eV too high on germanium. Barriers for holes were 0.7 eV too high on average, and Al₂O₃'s and HfO₂'s on silicon 0.9 to 2.3 eV too high. Nine of the alloy channels weren't compared, SiGe among them. The channel's gap, which the barrier for electrons subtracts, is unchecked, as are the density, the permittivity and the bonds.", "properties": {}}, "caveats": ["The potential feels no long-range field, and it sets where the ions near the interface end up, and so the interface's dipole. Melting eight pairs again in r²SCAN moved their mean barriers by up to 0.7 eV, and the standard errors leave that out.", "A stack has a gap if r²SCAN gives it over 0.3 eV at its one k-point. The others are averaged in, and the mean is unsound if they are the majority.", "By our own rule, a cell is partly crystallised if its cations' strongest Bragg peak is over half a perfect crystal's. Glassy ones have 0.15 to 0.4 of it, and some lie between.", "The hybrid's gaps of these glasses can miss those of real films by about 2 eV either way. Silica's is 9.9 eV against a measured 8.9 (Afanas'ev and Stesmans, 2000)."], "percent_of_stacks_with_a_gap": 100.0, "channel_gap_ev": 0.405, "values": {"electron_barrier_ev": 2.563, "hole_barrier_ev": 3.264, "insulator_gap_ev": 6.232, "density_g_cm3": 8.912, "optical_permittivity": 4.128}, "standard_errors_of_sampling": {"electron_barrier_ev": 0.099, "hole_barrier_ev": 0.121, "insulator_gap_ev": 0.142, "density_g_cm3": 0.178, "optical_permittivity": 0.071}, "standard_deviation_between_stacks_ev": 0.255, "with_the_glass_edges_from": {"r2scan": {"electron_barrier_ev": 1.909, "hole_barrier_ev": 2.338}, "hse06": {"electron_barrier_ev": 2.314, "hole_barrier_ev": 3.043}, "dielectric_dependent_pbe0_at_rest": {"electron_barrier_ev": 2.669, "hole_barrier_ev": 3.352}}, "partly_crystallised_but_counted_with_the_rest": {"stacks": "0 of 10", "cells_of_the_glass": "0 of 6"}, "definitions": "The barrier for holes is the channel's valence edge less the insulator's, and that for electrons is the insulator's conduction edge less the channel's. By our own rule, the glass's valence edge passes over one filled level for every 20 anions, which in oxides usually puts it 0.2 to 0.7 eV under the highest, and with nitrogen can put it further. Its conduction edge passes over up to as many empty levels that are spread over fewer than ten atoms.", "run_times": ["r²SCAN and HSE06 on the channel's crystal in our DFT code (8 atoms): 91 s on 16 vCPUs (AMD EPYC).", "melt, quench and vibrations of the glass with PET-MAD, 6 runs (99 atoms): 858 to 1,550 s each on 4 vCPUs (AMD EPYC, Intel Xeon).", "r²SCAN relaxation of the glass in our DFT code, 6 runs (99 atoms): 121 to 575 s each on 16 vCPUs (AMD EPYC, Intel Xeon).", "levels of the glass in our DFT code, once with HSE06 and twice with dielectric-dependent PBE0, 6 runs (99 atoms): 457 to 883 s each on 16 vCPUs (AMD EPYC, Intel Xeon).", "melt and quench of the insulator on the channel with PET-MAD, 10 runs (238 atoms): 566 to 1,304 s each on 16 vCPUs (AMD EPYC, Intel Xeon).", "r²SCAN relaxation of the stack in our DFT code, 10 runs (238 atoms): 305 to 1,353 s each on 16 vCPUs (AMD EPYC, Intel Xeon)."]}